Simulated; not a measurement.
{"formula": "KAl3(SO4)2(OH)6", "space_group": "R-3m", "property": "sound speeds, the Debye temperature, and rough estimates of the thermal conductivity", "method": {"name": "Christoffel's equation for sound, starting from the crystal as relaxed in r²SCAN", "program": "VASP 6.6.1", "run_in": "r²SCAN", "by_quantity": ["Debye temperature, longitudinal speed of sound, transverse speed of sound: r²SCAN, from the elastic constants"], "in_general": "The elastic constants, from strained cells in the ground state's own method, give the speeds and the Debye temperature. Cahill's model gives the conductivity of a glass, and Slack's formula a rough one for the crystal, with no scattering calculated and the anharmonicity guessed from Poisson's ratio. In our test on 51 measured crystals, with r²SCAN's elastic constants, Slack's was typically off by a factor of 2.6, either way. The ground state's own program gives the stresses. Our own scripts fit the elastic constants to them, and apply the published formulas."}, "structure": {"cell": {"a": 6.988, "c": 17.221}, "sites": [["K", "3a", 0, 0, 0], ["Al", "9d", 0.5, 0, 0.5], ["H", "18h", 0.1372, 0.8628, 0.5539], ["S", "6c", 0, 0, 0.3035], ["O", "6c", 0, 0, 0.388], ["O", "18h", 0.1152, 0.8848, 0.726], ["O", "18h", 0.1261, 0.8739, 0.1402]], "relaxed_in": "r²SCAN", "starting_structure": "a measured one from the Crystallography Open Database"}, "values": {"longitudinal_sound_speed_of_a_polycrystal_in_km/s": 6.93, "shear_sound_speed_of_a_polycrystal_in_km/s": 4.33, "Debye_mean_of_the_sound_speeds_in_km/s": 4.66, "highest_sound_speed_in_any_direction_in_km/s": 8.29, "lowest_sound_speed_in_any_direction_in_km/s": 3.8, "acoustic_impedance_of_a_polycrystal_in_MRayl": 19.6, "Debye_temperature_from_the_elastic_constants_in_K": 659, "least_lattice_thermal_conductivity_at_300_K_by_Cahill's_model_in_W/(m_K)": 1.51, "lattice_thermal_conductivity_at_300_K_by_Slack's_formula_in_W/(m_K)": 8.3}, "notes_on_the_results": {"notes": ["Sound, from the elastic constants by VASP's r²SCAN: in a polycrystal 6.93 km/s lengthwise and 4.33 in shear, from a bulk modulus of 65.1 GPa, a shear modulus of 53.2 GPa and a density of 2.83 g/cm³. Its acoustic impedance is 19.6 MRayl.", "The three waves' speeds in km/s are 8.28, 5.09 and 3.95 along a; 5.01, 3.98 and 3.98 along c. Over all directions they range from 3.80 to 8.29.", "Debye temperature: 659 K, from a mean speed of 4.66 km/s, which is over the single crystal's directions and weights the slowest waves most.", "Cahill's model gives 1.51 W/(m K) at 300 K for the conductivity that its lattice would have as a glass, which is roughly the least that it could have.", "Slack's formula gives 8.3 W/(m K) at 300 K, for 26 atoms in the primitive cell and a Grüneisen parameter of 1.21, which is only guessed from Poisson's ratio, 0.18. No scattering of phonons was calculated."]}, "run_times": {"this_calculation": ["The learned potential PET-OMat, finite-difference Hessian to precondition DFT's relaxation, 5 runs (26 atoms): 11 to 12 s each on 4 vCPUs (AMD EPYC), summing to 59 s.", "VASP, r²SCAN relaxation in a fixed cell for the elastic constants, 5 runs (26 atoms, 108 k-points): from 3.6 min (2 steps) to 24 min (6 steps) on 16 vCPUs, summing to 76 min.", "Together these used 20 vCPU-hours."]}}